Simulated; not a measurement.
{"formula": "CrAsO4", "space_group": "Pnma", "property": "quasiparticle band gap", "method": {"name": "G₀W₀ from r²SCAN, without phonons or spin–orbit coupling, but for the values that name the coupling", "program": "VASP 6.6.1", "known_error": "In our tests on 16 magnetic insulators of 3d metals, G₀W₀ from r²SCAN missed the measured gap, mostly an optical one, by 0.35 eV on average and by 1.1 at worst, and was usually too narrow."}, "notes": ["The d orbitals of Cr are filled as in the ground state, but neither r²SCAN nor G₀W₀ has a U.", "The least direct gap is taken within one spin.", "Excitations within a partly filled d shell can absorb light far below this gap.", "VASP gives the quasiparticle levels, in the ground state's magnetic order, and our own scripts extrapolate them in k-points and basis and interpolate them between k-points.", "Coordinates of k are in the reciprocal axes of the conventional cell.", "The remaining notes are on the crystal's structure and ground state.", "A real form can lie above another if it is made at high pressure or temperature. DFT can also misrank two forms, as r²SCAN puts rutile above anatase, and hcp Co above bcc.", "r²SCAN+U can choose the wrong magnetic order, or give one to a crystal that really has none."], "caution": "Some of these results are doubtful; see the notes after them.", "values": {"band_gap_eV": 3.65, "gap_type": "indirect, but nearly direct", "valence_top_at": "zone-boundary point k = (0, 0, 0.5)", "conduction_bottom_at": "zone-boundary point k = (0.5, 0, 0.5)", "least_direct_gap_eV": 3.68, "least_direct_gap_at": "zone-boundary point k = (0.5, 0, 0.5)", "numerical_error_eV": 0.09, "band_gap_with_spin_orbit_eV": 3.65, "band_gap_in_r²SCAN_eV": 2.02, "distance_between_the_two_spins'_valence_tops_eV": 1.68, "distance_between_the_two_spins'_conduction_bottoms_eV": 0.56, "quasiparticle_weight_at_valence_top": 0.72, "quasiparticle_weight_at_conduction_bottom": 0.73}, "structure": {"cell": {"a": 8.991, "b": 6.28, "c": 4.778}, "sites": [["Cr", "4a", 0, 0, 0], ["As", "4c", 0.1807, 0.25, 0.4775], ["O", "4c", 0.1144, 0.25, 0.8162], ["O", "4c", 0.3707, 0.25, 0.4125], ["O", "8d", 0.1253, 0.0246, 0.3267]], "relaxed_in": "r²SCAN+U (U = 1 eV on Cr)", "starting_structure": "a calculated one from the Materials Project"}, "ground_state": {"method": "r²SCAN+U", "program": "our DFT code", "energy_above_hull_meV_per_atom": 19, "band_gap_eV": 2.35, "magnetic_order": "ferromagnetic", "kind_of_order_is_decided_in_this_method": false}, "notes_on_the_results": {"notes": ["Both edges belong to the majority spin.", "Other k-points, in another valley or along a flat band, lie so near an edge in energy that whether the gap is direct is too close to tell.", "The valence top of the majority spin lies 1.68 eV above the other spin's, and the conduction bottom of the majority spin lies 0.56 eV below the other spin's. The two bottoms lie 0.62 eV apart in r²SCAN+U and 0.43 eV apart in r²SCAN.", "By their charge within the atoms' spheres, the states at the top are 59% Cr d and 30% O p, and those at the bottom 69% Cr d. Those at the other spin's bottom are 57% Cr d and 12% As s. In these runs r²SCAN's own gap is 2.02 eV. The electrons' permittivity ε∞, in the RPA on r²SCAN's orbitals, is 4.1 on the finest mesh. The quasiparticles' weights Z are 0.72 at the top and 0.73 at the bottom.", "Convergence: meshes of 8 and 12 k-points, with the screening and the empty bands cut off at 100 eV, put the two edge states 3.86 eV apart. Extrapolating the mesh changes that by 0.00 eV, and extrapolating the basis by −0.20 eV. These steps are numerical, and only their sum is G₀W₀'s gap. The basis's effect was found on a coarse mesh, with cutoffs of up to 320 eV, and carried to these states by a fit on their orbitals. The gap's numerical error is about ±0.09 eV, mostly from the basis. The error of the conduction bottoms' distance is about ±0.09 eV.", "With spin–orbit coupling and the spins along c, the gap is 3.65 eV and the two spins' conduction bottoms lie 0.56 eV apart. The shifts are those of like states in PBEsol+U, at the edges' k-points and others near them in energy. They are found in a fixed potential, so any reordering of the d orbitals is left out. Self-consistent r²SCAN+U was tried first, but didn't finish, or didn't reach this state or find its like levels.", "The remaining notes are on the crystal's structure and ground state.", "The crystal lies 19 meV per atom above another structure of this formula, one from our own calculations in space group Pbcn.", "The magnetic order is undecided, since the lowest states are too close to rank with confidence.", "The gap depends on the order: in r²SCAN+U and on the same k-points, another state, with opposed spins and no net moment, has a gap that is 0.28 eV wider."]}, "run_times": {"this_property": ["Our DFT code, r²SCAN+U single point with band energies (24 atoms, 144 k-points, bands at 4 k-points, spin-polarised): 10 s on 16 vCPUs (AMD EPYC)."]}}